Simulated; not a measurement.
{"formula": "KCeAgSe3", "space_group": "P2_1/m", "property": "refractive index and optical absorption", "method": {"name": "r²SCAN+rVV10 by independent particles, moved to HSE06's gap, without excitons, local fields, phonons or spin–orbit coupling", "program": "dft", "known_error": "In our tests on 54 crystals with direct gaps over 1.2 eV, it missed the refractive index measured below the gap by 3% on average, while Abbe numbers were about a quarter too high, and absorption near the edge was often only half the measured."}, "notes": ["The onsets share the error of HSE06's gap. In our three tests on gaps that end in an empty f level, HSE06 without spin–orbit coupling lay 0 to 1.1 eV above the measured optical gap.", "Coordinates of k are in the reciprocal axes of the conventional cell.", "The remaining notes are on the crystal's structure and ground state.", "r²SCAN leaves the 4f electron of trivalent Ce at the Fermi level, which can make an insulator a metal. A partly filled 4f shell has several states in r²SCAN, and a calculation can end in one that is up to 0.1 eV per atom above the lowest.", "r²SCAN+rVV10 puts Cu's and Ag's filled d levels too high, so such a compound's gap is typically 0.6 to 1.1 eV too narrow, and can close."], "caution": "Some of these results are doubtful; see the notes after them.", "structure": {"cell": {"a": 8.706, "b": 4.261, "c": 9.549, "beta": 105.8}, "sites": [["K", "2e", 0.2104, 0.25, 0.2531], ["Ag", "2e", 0.081, 0.25, 0.5907], ["Ce", "2e", 0.6847, 0.25, 0.1602], ["Se", "2e", 0.1084, 0.25, 0.8723], ["Se", "2e", 0.5434, 0.25, 0.8472], ["Se", "2e", 0.7554, 0.25, 0.4638]], "relaxed_in": "r²SCAN+rVV10", "starting_structure": "a calculated one from the Alexandria database"}, "values": {"refractive_index_at_long_wavelengths": 2.66, "electronic_permittivity": 7.06, "refractive_index_at_589_nm": 3.06, "refractive_index_at_589_nm_by_polarisation": {"at 37° from a": 2.69, "at 52° from c": 3.22, "along b": 3.25}, "birefringence_at_long_wavelengths": 0.437, "birefringence_at_589_nm": 0.559, "abbe_number": null, "onset_of_direct_absorption_at_1_per_μm_eV": 1.15, "onset_above_band_gap_eV": 0.07, "onset_of_direct_absorption_at_10_per_μm_eV": 1.91, "direct_absorption_at_589_nm_per_μm": 11, "efficiency_of_an_ideal_solar_cell_0.5_μm_thick_by_direct_absorption_percent": 29.0}, "ground_state": {"method": "r²SCAN+rVV10", "program": "dft", "energy_above_hull_meV_per_atom": 22, "magnetic_order": "none"}, "notes_on_the_results": {"notes": ["Every transition is moved up by 0.78 eV, which makes the least direct gap 1.15 eV, as in HSE06. The band gap in HSE06 is 1.08 eV, and without phonons nothing is absorbed between the two.", "The transition across r²SCAN+rVV10's least direct gap, at the zone-boundary point k = (0, 0, 0.5), is weak: its Kane energy 2|p|²/m is 0.01 eV, as a mean over polarisations. The first transition at that point whose mean Kane energy is 1 eV or more lies 2.58 eV higher.", "Some polarisation reaches 1 per μm at 1.15 eV, and at 1.78 eV all of them do, a spread of 0.63 eV. The first polarisation lies along b and the last at 31° from a, 90° apart. In between, the strongest absorption falls back to 1.3 per μm, at 1.29 eV.", "Up to 8 eV, the mean ε₂, smoothed by 0.1 eV, has peaks of 5.5 at 2.5 eV, 5.7 at 4.5 eV and 6.9 at 7.3 eV.", "Light of 589 nm lies above the direct gap, so the index there is the real part of a complex one, which we haven't tested and which can change fast with the wavelength. The mean index doesn't rise from 656 nm to 486, where it is 3.10 and 2.65, so it has no Abbe number.", "Sunlight (AM1.5G) offers 44.5 mA/cm² above the band gap of 1.08 eV, of which a film 500 nm thick on a mirror, with no reflection at its front, absorbs 40.0 by direct transitions. With only the radiative loss of a perfect absorber with that gap, a film's efficiency would be 29.0%. That is as uncertain as the absorption near the edge.", "The shift exceeds the gap that it corrects, so the strength of the absorption near the edge is uncertain. r²SCAN+rVV10 misplaces the f levels of Ce, so the transitions from or to them are unreliable.", "Spin–orbit coupling, which is left out, narrows the least direct gap by 0.13 eV, and may move the onsets by as much.", "The remaining notes are on the crystal's structure and ground state.", "Its Ce comes out tetravalent, with no moment, which is doubtful in a compound without N, O, F or Cl: in our tests Ce was trivalent in all 30 such compounds that had a gap and a measured structure, though most of their formulas ask for that. So the real crystal, if it exists, may have moments on Ce, and then a narrower gap or none, whatever the method's usual error."]}, "run_times": {"this_property": ["HSE06 single point with band energies (12 atoms, 48 k-points, bands at 6 k-points): 8.1 min on 16 vCPUs (Intel Xeon).", "r²SCAN+rVV10 single point with independent-particle optics (12 atoms, 100 k-points, 50-point k-mesh for the optics, 173 bands, k·p interpolation between the k-points): 20 s on 16 vCPUs (AMD EPYC).", "r²SCAN+rVV10 single point with independent-particle optics (12 atoms, 100 k-points, 1 k-point for the optics, 40 empty bands): 19 s on 16 vCPUs (AMD EPYC).", "Together these used 2.3 vCPU-hours."]}}